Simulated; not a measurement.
{"formula": "AcRh2Al5", "space_group": "Immm", "property": "Bader charges", "method": {"name": "r²SCAN, with Bader's analysis of the density", "program": "our DFT code", "known_error": "In our tests on over 100 crystals, our DFT code's and VASP's mean charges of an element differed by 0.01 e in the median, and by about 0.3 e at most, in perchlorates, where our DFT code's match a calculation with all the electrons."}, "notes": ["Sites are numbered by element in the order of the structure's list, and are given only where an element's atoms differ by 0.05 e or more.", "A Bader charge is not an oxidation state: in a salt it's usually smaller, and in an alloy it also counts how the atoms share the space.", "Our own script averages the atoms' charges, and gives any maximum of the density on a bond between two like atoms of a non-metal or metalloid to those atoms.", "Electrons between the atoms, as in an electride, count as an atom's unless the density has a maximum there.", "The values leave out spin–orbit coupling."], "structure": {"cell": {"a": 4.144, "b": 7.279, "c": 10.014}, "sites": [["Ac", "2a", 0, 0, 0], ["Rh", "4j", 0.5, 0, 0.2647], ["Al", "2d", 0.5, 0, 0.5], ["Al", "8l", 0, 0.1866, 0.3383]], "relaxed_in": "r²SCAN", "starting_structure": "a calculated one from the Open Quantum Materials Database"}, "values": {"mean_charges_e": {"Ac": 1.63, "Rh": -4.0, "Al": 1.27}, "charges_of_unlike_sites_e": {"Al1": 1.43, "Al2": 1.23}, "mean_basin_volumes_Å3": {"Ac": 25.4, "Rh": 34.7, "Al": 11.2}}, "ground_state": {"method": "r²SCAN", "program": "our DFT code", "energy_above_hull_meV_per_atom": 0, "magnetic_order": "none"}, "run_times": {"this_property": ["Our DFT code, r²SCAN single point with Bader charges (8 atoms, 576 k-points): 40 s on 4 vCPUs (Intel Xeon)."]}}